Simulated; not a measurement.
{"formula": "Ba2Sr3Au2", "space_group": "C2/m", "property": "magnetic ground state among collinear orders", "method": {"name": "r²SCAN", "program": "dft", "known_error": "On metals with no moment on V to Ni or in an f shell in our tests, it told rightly whether a magnet has a net moment or is an antiferromagnet in 4 of 7, gave moments to 7 of 18 that have no magnetic order, and made weak magnets' moments several times too large. Its competing phases and elements may have used any of our builds. Put on one zero, their energies agreed within 0.13 meV per atom in nine of ten, but about one magnetic run in fifty ended in another state."}, "notes": ["The moments are spins alone, and a site's is that within a sphere whose radius is about 0.4 of its atom's shortest bond.", "The values with spin–orbit coupling rest on a further run, with no atom moved and the spins started along c. All the others leave it out.", "r²SCAN can give a metal moments that are too large, or that the real one lacks, and can choose the wrong order."], "caution": "Some of these results are doubtful; see the notes after them.", "values": {"magnetic_order": "ferromagnetic", "kind_of_order_is_decided_in_this_method": false, "net_moment_μB_per_formula_unit": 0.4, "magnetisation_T": 0.016, "site_moments_μB": {"Ba": 0.04}, "spin_polarisation_at_fermi_level_percent": -8, "with_spin_orbit": {"net_spin_moment_μB_per_formula_unit": 0.4}, "without_it_on_the_same_k_points": {"net_spin_moment_μB_per_formula_unit": 0.34}, "list_of_orders": [{"order": "parallel spins", "energy_meV_per_magnetic_atom": 0}, {"order": "no moments", "energy_meV_per_magnetic_atom": 27}]}, "structure": {"cell": {"a": 14.618, "b": 4.353, "c": 10.779, "beta": 119.84}, "sites": [["Ba", "4i", 0.3229, 0, 0.2042], ["Sr", "2a", 0, 0, 0], ["Sr", "4i", 0.1206, 0, 0.424], ["Au", "4i", 0.3321, 0, 0.753]], "relaxed_in": "r²SCAN", "starting_structure": "a calculated one from the Alexandria database"}, "ground_state": {"method": "r²SCAN", "program": "dft", "energy_above_hull_meV_per_atom": 15}, "notes_on_the_results": {"notes": ["By their coarse meshes of k-points, the list's energies can be several meV off.", "The polarisation is averaged over about 0.1 eV, and is negative since it favours the minority spin.", "The magnetic order is undecided, since no order with opposed spins was tried. The values are for parallel spins.", "This is the lowest state found from two collinear starts. The list's distances and energies, per Ba, are from rougher runs with fewer k-points, on the structure relaxed from parallel spins. With the two compared states relaxed and with the full k-points, the best other state lies 27 meV per Ba higher. Most of the moment lies outside the spheres of the atoms that count as magnetic, so these energies aren't couplings between those atoms' spins."]}}